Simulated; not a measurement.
{"material": "amorphous GeSiO₄ on 4H-SiC", "family": "amorphous insulators on GaN and silicon carbide", "design": {"channel": "4H-SiC", "host": "Ge", "guest": "Si", "share": 0.5, "nitrogen": 0}, "what": "band alignment of amorphous GeSiO₄ on 4H-SiC(0001)", "method": "The line-up is the mean of 10 stacks in r²SCAN, and the insulator's edges are the median of 6 vibrating cells in dielectric-dependent PBE0. All were quenched with the learned potential PET-MAD. The channel's edges are HSE06's, with spin–orbit coupling. The code is our DFT code, but for the channel's lattice and spin–orbit shift and the permittivity, which are VASP's. The interfaces are abrupt, with no interlayer. A stack has a gap if r²SCAN gives it over 0.3 eV at its one k-point. The others are averaged in, and the barriers are unsound if they are the majority. The optical permittivity is from r²SCAN in VASP.", "check_against_measurements": {"summary": "Barriers for holes were compared with 18 photoemission values from three groups, mostly of simple oxides on GaN. A change of insulator within one group's values was 0.63 eV off, against 1.03 eV for predicting no change, but among the metal oxides alone it was hardly better than predicting no change. Barriers for electrons failed the same check (1.6 eV off, no better than no change), and oxynitrides, the interface's own dipole and the other properties are unchecked.", "properties": {"barrier for holes": {"bar": "missed, with an error in a change of 0.63 eV, where 0.5 was allowed and predicting no change gives 1.03", "least_change_taken_as_resolved": "0.65 eV"}}, "failed": {"barrier for electrons": "an error in a change of 1.63 eV, against a bar of 0.50 and 1.60 for predicting no change"}}, "known_limit": "Against 12 measured cases on GaN and SiC, ten of this method's conduction edges were within about 0.8 eV, as often high as low. MgO's was about 3 eV too low, and that of an oxide of Al and Ti 1.5 eV too high. So a change in the barrier for electrons between insulators was no better than predicting none.", "caveats": ["By our own rule, a cell is partly crystallised if its cations' strongest Bragg peak is over half a perfect crystal's. Glassy ones have 0.15 to 0.4 of it, and some lie between.", "The hybrid's gaps of these glasses can miss those of real films by about 2 eV either way. Silica's is 9.9 eV against a measured 8.9 (Afanas'ev and Stesmans, 2000), and MgO's barriers on GaN are 2.3 eV for holes and 0.1 for electrons, against a measured 1.2 and 2.8 (Supardan and colleagues, 2019)."], "against_photoemission": "This very pair wasn't compared. In the check's SiO₂ on 4H-SiC, the insulator's conduction edge over the channel's valence edge is 0.13 eV above one group's measured value, and the barrier for holes is 0.88 eV above one group's measured value. This design may miss by another amount.", "percent_of_stacks_with_a_gap": 70.0, "channel_gap_ev": 3.137, "values": {"electron_barrier_ev": 1.186, "hole_barrier_ev": 3.893, "insulator_gap_ev": 8.215, "density_g_cm3": 2.996, "optical_permittivity": 2.359}, "standard_errors_of_sampling": {"electron_barrier_ev": 0.25, "hole_barrier_ev": 0.272, "insulator_gap_ev": 0.227, "density_g_cm3": 0.073, "optical_permittivity": 0.045}, "partly_crystallised_but_counted_with_the_rest": {"stacks": "0 of 10", "cells_of_the_glass": "0 of 6"}, "definitions": "The barrier for holes is the channel's valence edge less the insulator's, and that for electrons is the insulator's conduction edge less the channel's. By our own rule, the glass's valence edge passes over one filled level for every 20 anions, which in oxides usually puts it 0.2 to 0.7 eV under the highest, and with nitrogen can put it further. Its conduction edge passes over up to as many empty levels that are spread over fewer than ten atoms.", "run_times": ["r²SCAN and HSE06 on the channel's crystal in our DFT code (8 atoms): 8 s on 16 vCPUs (Intel Xeon).", "melt, quench and vibrations of the glass with PET-MAD, 6 runs (114 atoms): 1,034 to 2,218 s each on 4 vCPUs (AMD EPYC, Intel Xeon).", "r²SCAN relaxation of the glass in our DFT code, 6 runs (114 atoms): 96 to 491 s each on 16 vCPUs (AMD EPYC).", "levels of the glass in our DFT code, once with HSE06 and twice with dielectric-dependent PBE0, 6 runs (114 atoms): 272 to 315 s each on 16 vCPUs (AMD EPYC).", "melt and quench of the insulator on the channel with PET-MAD, 10 runs (288 atoms): 1,221 to 1,894 s each on 16 vCPUs (AMD EPYC, Intel Xeon).", "r²SCAN relaxation of the stack in our DFT code, 10 runs (384 atoms): 221 to 1,138 s each on 16 vCPUs (AMD EPYC, Intel Xeon)."]}